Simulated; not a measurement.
{"step": "Co(EtCp)2* + H* → Co(EtCp)* + EtCpH*", "abbreviations": {"EtCpH": "1-ethylcyclopentadiene, C7H10", "EtCp": "ethylcyclopentadienyl, C7H9"}, "face": "CoSi₂(110)", "about": "Part of a network of reactions for the thermal atomic layer deposition of CoSi2 on itself. The slab was cut from the crystal at rev-vdW-DF2's lattice (a = 5.349 Å), and is 7.6 Å thick, with its lowest 60% of atoms held and Co and Si outermost. In rev-vdW-DF2 its surface energy is 16% above that of the lowest face that was tried, (111), at chemical potentials midway between those of the film's equilibria with its two neighbouring solids. In rev-vdW-DF2's tests of this slab with Cl, CO and an adatom, a finer k-mesh than the energies' moved an energy of adsorption by up to 0.03 eV (1.8%), a wider cell (where the site was the same) by 0.02 eV (1.3%), and more held layers by 0.03 eV (1.8%), where the percentages are of those energies' mean size.", "method": "Plane-wave PAW DFT in our DFT code. rev-vdW-DF2 made the structures and vibrations, from starts that learned potentials proposed, and r²SCAN+rVV10, optB88-vdW and RPBE are single points on those structures. optB88-vdW is close kin to rev-vdW-DF2, so their agreement shows little, and RPBE has no dispersion, so it binds large fragments too weakly. A star marks what is adsorbed. Each fragment is alone in its cell on a clean face, where a film that grows is crowded and rough. Energies are electronic, with no zero-point energy unless they say so. The slab is Co40Si80, with its lowest 72 atoms held, in a cell of 1.62 nm² by 27.5 Å, with a dipole correction. Its k-mesh is 2×2 shifted for structures and 2×2 shifted for energies, which are extrapolated from a Gaussian smearing of 0.2 eV. Each energy had a search for lower electronic states. rev-vdW-DF2's also tested for a magnet, and the other methods have spin only where it found one. Wavenumbers are with the slab held still, so by the reduced mass the stretch of a bond to one of its atoms is too low, by up to about half where that atom is much the lighter. Reactants and products are each at their lowest found, and apart, from runs that aren't among those timed here. For a metal complex that any cycle doses, a whole silane, H2, O2, O3 and N2O, that is only among the forms in which it lands from the gas. Atoms count as bonded within 1.22 times the sum of their covalent radii plus 0.1 Å, and hollows of different stacking aren't told apart.", "search": "The learned potential PET-MAD began 32 scans, and refined the lowest, which it also tried at 24 other places. Another learned potential climbed from 32 copies of the lowest tops. DFT tried 2 of the lowest paths, and a lower one may exist. Moves between sites and conformers are taken to be faster than the step. One calculator jumped between all these structures, which is the likely cause of any warning on its trajectory's energy.", "known_errors": ["Against 15 barriers of small molecules on Ru, Rh, Ir and NiAl, derived from measurements (three are those of functionals that match molecular beams, one of them RPBE), the mean absolute error was 0.41 eV (46% of the mean size) in rev-vdW-DF2, 0.50 (55%) in r²SCAN+rVV10, 0.35 (39%) in optB88-vdW and 0.16 (18%) in RPBE. On average rev-vdW-DF2 put the 7 from the gas 0.56 eV (77%) too low, the 5 splittings on the surface 0.29 eV (31%) too low and the 3 recombinations 0.28 eV (22%) too high. In rev-vdW-DF2, 29 differences between them of over 0.2 eV (0.87 on average) were 58% off, and 86% had the right sign. So rev-vdW-DF2 missed our pass mark (0.2 eV and 25%, with differences under 50% off and 85% right in sign). RPBE met it. Trends between faces are barely tested. No measured case had a halogen, a precursor or a large ligand, or was on Mo or a silicide.", "In all 26 whole reactions that were checked against tabulated enthalpies (of metal halides, carbonyls and RuO₄), all four methods put the way from the gaseous precursor to the film too far uphill, by a mean 1.6 to 1.9 eV a molecule (47% to 57% of the mean size). Their spread doesn't show this error, and how it's shared among the steps is unknown.", "A random 162 steps were searched again on PET-MAD alone, about three times as hard and from another seed. In rev-vdW-DF2 its top was over 0.1 eV lower (about 14% of a typical barrier) in 24, and that much higher in 11. Only 10 of the lower ones were converged saddles that lead to the products, and those were at most 0.5 eV lower.", "As a test of the program alone, VASP made r²SCAN+rVV10 single points on the same structures for 1099 steps of smaller fragments without spin. Its barriers differed from our DFT code's by a mean 0.004 eV (0.6% of their mean size), and by at most 0.03."], "outcome": "The top is a saddle that was converged on DFT's forces, with a negative curvature along its mode. DFT relaxations from its two sides gave the structures before and after it. Those could stop at 0.05 eV/Å, so either may be a shelf and no true minimum. It's the highest point of a path of several stages, not all of which DFT followed. The reactants are still whole on both sides of this saddle, so it only changes how they're bound. ", "top_above_the_reactants_eV": {"rev-vdW-DF2": 1.65, "r²SCAN+rVV10": 1.51, "optB88-vdW": 1.67, "RPBE": 2.05, "range": "0.54 eV, 31% of their mean size (0.16 eV without RPBE)"}, "reaction_energy_eV": {"rev-vdW-DF2": -1.86, "r²SCAN+rVV10": -2.09, "optB88-vdW": -1.77, "RPBE": -0.87, "range": "1.22 eV, 74% of their mean size (0.32 eV without RPBE)", "signs": "agree"}, "rates": {"about": "By transition-state theory, at kT/h over the highest in free energy of the top and the two sides, with no tunnelling, diffusion or count of equivalent paths. Where two fragments meet, a constant is per site, and is to be multiplied by both coverages. The adsorbate's atoms vibrate harmonically on a rigid slab, with imaginary modes and those under 50 cm⁻¹ raised to that, which understates the entropy of what is loosely bound.", "°C": [200, 300, 400], "forward": {"rev-vdW-DF2_zero_point_change_to_the_top_eV": -0.13, "rev-vdW-DF2_prefactor_over_the_top_at_300_°C_per_s": "2.8e+12", "log10_rate_constant_per_s": {"rev-vdW-DF2": [-3.8, -0.9, 1.1], "r²SCAN+rVV10": [-2.3, 0.3, 2.2], "optB88-vdW": [-4.1, -1.1, 0.9], "RPBE": [-8.1, -4.4, -1.9], "range": [5.8, 4.7, 4.1], "range_without_RPBE": [1.8, 1.4, 1.3]}}, "backward": {"rev-vdW-DF2_zero_point_change_to_the_top_eV": -0.18, "rev-vdW-DF2_prefactor_over_the_top_at_300_°C_per_s": "3.7e+14", "log10_rate_constant_per_s": {"rev-vdW-DF2": [-21.0, -14.7, -10.2], "r²SCAN+rVV10": [-22.0, -15.5, -10.9], "optB88-vdW": [-20.4, -14.2, -9.8], "RPBE": [-14.8, -9.6, -5.9], "range": [7.2, 5.9, 5.0], "range_without_RPBE": [1.6, 1.3, 1.1]}}}, "in_rev-vdW-DF2": {"apart": {"Co(EtCp)2*": "no bond to the slab", "H*": "H to 1 Co and 1 Si", "Co(EtCp)*": "Co to 2 Co and 2 Si", "EtCpH*": "C to 1 Si (×4)"}, "along_the_path": {"before": {"eV_against_the_top_on_the_structures_mesh": -1.53, "parting_Co1–C12_Å": 2.04, "forming_C10–H34_Å": 3.12, "bonded": "H to 1 Co and 1 Si"}, "top": {"eV_against_the_top_on_the_structures_mesh": 0.0, "parting_Co1–C12_Å": 2.01, "forming_C10–H34_Å": 2.88, "bonded": "C to 1 Co and 1 Si; C to 1 Co; H to 1 Co and 1 Si"}, "after": {"eV_against_the_top_on_the_structures_mesh": -1.12, "parting_Co1–C12_Å": 2.1, "forming_C10–H34_Å": 3.15, "bonded": "Co to 1 Co and 1 Si; C to 1 Si; C to 1 Co and 1 Si; C to 1 Co; H to 1 Co and 1 Si"}}, "at_the_top": {"bonds_to_the_slab_Å": {"C14–Si(s)": [2.15], "C14–Co(s)": [2.24], "C16–Co(s)": [2.07], "H34–Co(s)": [1.63], "H34–Si(s)": [1.7]}, "own_bonds_Å": {"C2–C6": 1.53, "C6–C9": 1.49, "C9–C10": 1.38, "Co1–C12": 2.01, "C10–C12": 1.45, "Co1–C14": 2.03, "C12–C14": 1.51, "C14–H15": 1.14, "C9–C16": 1.46, "C14–C16": 1.49, "C18–C22": 1.53, "Co1–C25": 2.11, "C22–C25": 1.5, "Co1–C26": 2.11, "C25–C26": 1.44, "Co1–C28": 2.04, "C26–C28": 1.42, "Co1–C30": 2.01, "C28–C30": 1.45, "Co1–C32": 2.06, "C25–C32": 1.44, "C30–C32": 1.43}, "bader_charge_e": -0.69, "bader_charges_e": {"Co1": 0.65, "C2": 0.03, "C6": 0.05, "C9": -0.02, "C10": -0.04, "C12": -0.17, "C14": -0.53, "C16": -0.16, "C18": 0.03, "C22": 0.07, "C25": -0.09, "C26": -0.11, "C28": -0.1, "C30": -0.11, "C32": -0.12}, "work_function_eV": {"clean": 5.1, "with_it": 4.2}, "d_band_centre_of_the_bonded_atoms_when_clean_eV": -1.15, "moment_of_the_cell_μB": 1.0, "largest_move_of_a_slab_atom_Å": 0.21, "wavenumbers_cm-1": "45i 42 49 53 56 69 75 83 91 96 125 142 178 189 212 242 259 277 308 314 373 387 413 417 478 478 551 564 578 604 619 631 741 745 757 772 779 792 803 807 835 847 865 870 884 894 918 965 981 1003 1012 1013 1018 1035 1038 1041 1048 1051 1062 1142 1151 1192 1219 1235 1244 1246 1270 1290 1295 1327 1341 1357 1360 1367 1391 1407 1407 1417 1438 1445 1448 1453 1454 1508 2538 2895 2901 2912 2937 2942 2947 2999 3000 3009 3016 3049 3060 3086 3113 3125 3132 3143", "structure_Å": "Co1 0.00 0.00 3.30; C2 -3.80 3.81 4.20; H3 -3.12 3.87 5.06; H4 -3.50 4.58 3.47; H5 -4.81 4.06 4.55; C6 -3.78 2.43 3.56; H7 -4.52 2.39 2.74; H8 -4.12 1.66 4.29; C9 -2.46 2.01 3.01; C10 -1.23 2.61 3.18; H11 -1.05 3.54 3.71; C12 -0.18 1.85 2.53; H13 0.78 2.29 2.26; C14 -0.89 0.82 1.67; H15 -0.37 -0.18 1.50; C16 -2.30 0.82 2.18; H17 -2.84 -0.10 2.41; C18 -1.97 -3.08 3.84; H19 -2.42 -4.07 3.65; H20 -2.29 -2.42 3.02; H21 -2.40 -2.70 4.78; C22 -0.45 -3.18 3.90; H23 -0.06 -3.59 2.95; H24 -0.16 -3.91 4.68; C25 0.26 -1.89 4.19; C26 1.49 -1.47 3.58; H27 2.02 -2.00 2.80; C28 1.86 -0.20 4.12; H29 2.72 0.39 3.83; C30 0.86 0.16 5.11; H31 0.85 1.06 5.70; C32 -0.11 -0.90 5.15; H33 -1.00 -0.91 5.78; H34 -1.68 4.38 0.95; Co(s) -2.51 0.97 0.12; Si(s) -0.42 1.89 -0.13; Co(s) -0.39 4.18 -0.03; Si(s) -2.59 3.31 0.01"}}, "notes": ["Co(EtCp)2* is taken as it lands from the gas, with no full bond from its Co to the slab. A form with one may be much lower, and may be the one in which it lands on another face.", "Whatever has over nine atoms other than H is in a wider cell than the rest. Each energy is taken against its own cell's clean slab."], "run_times": ["a search for a fragment's poses with the learned potential PET-MAD (153 atoms): 2,280 s on 16 vCPUs (Intel Xeon).", "a search for a step's saddles with the learned potential PET-MAD (154 atoms): 7,192 s on 16 vCPUs (Intel Xeon).", "rev-vdW-DF2 search for a saddle and its ends in our DFT code, with the learned potential PET-MAD choosing the steps (154 atoms): 15,425 s on 16 vCPUs (AMD EPYC).", "rev-vdW-DF2 relaxation of a slab in our DFT code (120 atoms): 55 s on 16 vCPUs (AMD EPYC).", "rev-vdW-DF2 single point on a slab in our DFT code, with a search for lower electronic states, 3 runs (120 to 154 atoms): 70 to 589 s each on 16 vCPUs (AMD EPYC, Intel Xeon).", "r²SCAN+rVV10 single point on a slab in our DFT code, with a search for lower electronic states, 2 runs (120 to 154 atoms): 239 to 1,659 s each on 16 vCPUs (AMD EPYC, Intel Xeon).", "optB88-vdW single point on a slab in our DFT code, with a search for lower electronic states, 2 runs (120 to 154 atoms): 33 to 339 s each on 16 vCPUs (AMD EPYC).", "RPBE single point on a slab in our DFT code, with a search for lower electronic states, 2 runs (120 to 154 atoms): 49 to 536 s each on 16 vCPUs (AMD EPYC, Intel Xeon).", "searches for saddles and their ends with a learned potential, and not DFT (154 atoms): 31 s on one shared H100.", "rev-vdW-DF2 force constants of an adsorbate by finite differences in our DFT code, 6 runs (154 atoms): 1,383 to 4,613 s each on 16 vCPUs (AMD EPYC, Intel Xeon)."]}